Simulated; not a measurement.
{"formula": "AuSbAs2", "space_group": "C2/m", "property": "electric field gradients and quadrupole couplings", "method": {"name": "r²SCAN", "program": "dft", "known_error": "These runs use's own PAW data, which differ from the ground state's."}, "notes": ["The gradients are for atoms at rest. Vzz is the tensor's principal value of largest size. A coupling is the size of eQVzz/h, for the isotope's tabulated quadrupole moment Q (Stone, IAEA, INDC(NDS)-0833, 2021).", "Spin–orbit coupling is left out, which can move the gradients at and beside Au and Sb. In our tests it moved some heavy elements' by next to nothing, and Bi's in Bi₂Se₃ by over half."], "caution": "Some of these results are doubtful; see the notes after them.", "structure": {"cell": {"a": 11.829, "b": 3.642, "c": 4.488, "beta": 111.18}, "sites": [["Au", "2a", 0, 0, 0], ["Sb", "2d", 0, 0.5, 0.5], ["As", "4i", 0.2382, 0, 0.1718]], "relaxed_in": "r²SCAN", "starting_structure": "a calculated one from the Alexandria database"}, "values": {"sites": {"Au": {"Vzz_1e21_V_per_m2": 13.9, "asymmetry": 0.68, "Vzz_axis": "along b", "isotope": "197Au", "quadrupole_coupling_size_MHz": 184, "highest_NQR_line_MHz": 98.7}, "Sb": {"Vzz_1e21_V_per_m2": -13.1, "asymmetry": 0.27, "isotope": "121Sb", "quadrupole_coupling_size_MHz": 172, "highest_NQR_line_MHz": 51.0}, "As": {"Vzz_1e21_V_per_m2": 6.08, "asymmetry": 0.56, "isotope": "75As", "quadrupole_coupling_size_MHz": 45.7, "highest_NQR_line_MHz": 24.0}}}, "ground_state": {"method": "r²SCAN", "program": "dft", "energy_above_hull_meV_per_atom": 34, "magnetic_order": "none"}, "notes_on_the_results": {"notes": ["By Löwdin's projections in the DFT code, Au's d orbitals hold 9.60 electrons, and dxy + dx²−y² − (dxz + dyz)/2 − dz² is −0.06, with z along the axis of Vzz. These counts move charge from anions to cations, so they compare only between sites with like neighbours, and to about 0.03 electron. A positive imbalance makes Vzz more positive, but uneven p orbitals, which aren't counted, often outweigh it.", "The gradient at Au is less sure than the known error says. Those of linear gold(I) were 11 to 38% too small, and those of square-planar gold(III) up to 1.9 mm/s off, most of all where the measured one is near zero.", "At Sb and As, a coarser mesh of k-points may change the gradient by up to a quarter, or by 0.04 × 10²¹ V/m² where it is small."]}, "run_times": {"this_property": ["r²SCAN single point with electric field gradients (4 atoms, 11,979 k-points): 75 s on 16 vCPUs (Intel Xeon).", "r²SCAN single point with electric field gradients on a coarser k-mesh as a check (4 atoms, 4,608 k-points): 62 s on 4 vCPUs (Intel Xeon).", "r²SCAN single point (4 atoms, 2,700 k-points): 18 s on 16 vCPUs (AMD EPYC).", "Together these used 29 vCPU-minutes."]}}